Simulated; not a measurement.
{"formula": "CsScMo2O8", "space_group": "P-3m1", "property": "point defect", "of": {"defect": "Mo on Sc's site"}, "method": {"name": "HSE06 supercell at one k-point, with the atoms held where r²SCAN left them after a search in PBEsol, and corrected for its size", "program": "VASP 6.6.1, with our DFT code for the band gap and the permittivities, and pydefect 0.10.1 for the correction"}, "notes": ["Charges from +3 to −3 were calculated, in a supercell of 48 atoms whose images lie 10.0 Å apart. There, at one mean-value k-point, away from Γ, VASP relaxed 27 defect structures with PBEsol, and then, with r²SCAN, the best at each charge that the defect held. A relaxation stops, often at its first step in the second functional, once it is predicted to gain under 4 meV more in the first or 8 meV in the second, and that gain is counted. One that runs out of steps may have up to 50 meV left. The size correction (after Kumagai and Oba) uses a static permittivity of 5.5 to 8.4 by axis.", "Where Mo has a partly filled d or f shell, its levels are less sure, since its structures and spins come from semilocal functionals, and a hybrid too can misplace such a shell.", "Each charge's spin was chosen at a k-point that splits degenerate levels, and in PBEsol unless another came close there, so a higher one may be the true one. Only the nearest neighbours are listed, so longer bonds may be left out.", "In such a compound of Mo, HSE06's gap may be too wide as well as too narrow, and the levels' depths err with it.", "The remaining notes are on the crystal's structure and ground state.", "In a wide-gap oxide of Ti, V, Nb, Ta, Mo or W, the gap in r²SCAN is typically 0 to 15% below the measured edge of absorption, by our tests."], "caution": "Some of these results are doubtful; see the notes after them.", "values": {"host_band_gap_eV": 5.21, "stable_charges": [3, 2, 1, 0], "further_charges_may_be_stable": true, "transition_levels": [{"charges": "+3/+2", "above_valence_band_eV": 1.17, "below_conduction_band_eV": 4.03}, {"charges": "+2/+1", "above_valence_band_eV": 2.1, "below_conduction_band_eV": 3.11}, {"charges": "+1/0", "above_valence_band_eV": 3.1, "below_conduction_band_eV": 2.1}]}, "structure": {"cell": {"a": 5.837, "c": 8.083}, "sites": [["Cs", "1a", 0, 0, 0], ["Sc", "1b", 0, 0, 0.5], ["Mo", "2d", "1/3", "2/3", 0.2777], ["O", "2d", "1/3", "2/3", 0.0646], ["O", "6i", 0.1662, 0.8338, 0.3464]], "relaxed_in": "r²SCAN", "starting_structure": "a calculated one from the Materials Cloud three-dimensional crystals database, as copied in the data set Massive Atomic Diversity"}, "ground_state": {"method": "r²SCAN", "program": "our DFT code", "energy_above_hull_meV_per_atom": 0, "magnetic_order": "none"}, "notes_on_the_results": {"notes": ["VASP then ran HSE06 on six of the defect's structures and on the perfect cell, with the atoms held. Those are the states that were stable in r²SCAN or might become so, with any other spin that lay lowest in PBEsol but that neither of the two could hold, and the hybrid hasn't tested any other charge. The valence-band top is the perfect cell's highest level, moved by r²SCAN's step from its k-point to the true top, and the gap of 5.2 eV is HSE06's by our DFT code.", "The study in r²SCAN has these doubts. At a charge of −1, but for the move of the conduction-band bottom to HSE06's, electrons are bound hardly more deeply than in the perfect crystal, if at all, and may lie on the host. So that charge isn't counted. Whether a charge more negative than 0 is stable isn't known, since that turns on an energy that this method can't give. The hybrid ran only on its structures, so a level beside a charge of −1 isn't settled here either.", "As the Fermi level rises through the gap, the defect's charge goes from +3 to +2, then +1, then 0. (+3/+2) lies 1.17 eV above the valence-band top and 4.03 eV below the conduction-band bottom. (+2/+1) lies 2.10 eV above the valence-band top and 3.11 eV below the conduction-band bottom. (+1/0) lies 3.10 eV above the valence-band top and 2.10 eV below the conduction-band bottom. No negative state was found to be stable in the gap (though the crossing (0/−1) lies only 0.24 eV inside the conduction band).", "Counting from the valence-band top, the study from r²SCAN's energies, in the same gap, has (+3/+2) at 1.38 eV; (+2/+1) at 2.22 eV; (+1/0) at 3.11 eV; (0/−1) at 5.05 eV. Not all of that study's levels are settled.", "At a charge of +3, it has 6 O at 1.90 Å, where Sc had 6 O at 2.09 Å. At a charge of +2, with one unpaired electron and 83% of the atoms' spin on one Mo, it has 6 O at 1.94 Å, where Sc had 6 O at 2.09 Å. At a charge of +1, with two unpaired electrons and 83% of the atoms' spin on one Mo, it has 6 O at 1.99 Å, where Sc had 6 O at 2.09 Å. At a charge of 0, with three unpaired electrons and 79% of the atoms' spin on one Mo, it has 6 O at 2.04 Å, where Sc had 6 O at 2.09 Å."], "on_the_method": {"known_error": "This sort of defect wasn't checked systematically, but donors' levels deeper than 0.1 eV were 0.3 eV from measured ones on average, and anion vacancies' 0.5 eV."}}, "run_times": {"this_property": ["Our DFT code, r²SCAN single point (12 atoms, 48 k-points): 6 s on 4 vCPUs (AMD EPYC).", "Our DFT code, HSE06 single point (12 atoms, 36 k-points): 18 s on 16 vCPUs (AMD EPYC).", "Our DFT code, r²SCAN single point with band energies (12 atoms, 100 k-points, bands at 4 k-points): 7 s on 4 vCPUs (AMD EPYC).", "Our DFT code, r²SCAN DFPT Γ-point phonons, permittivity and Born charges with their ground state (12 atoms, 48 k-points, further k-points of its own for the field's response): 25 s on 16 vCPUs (AMD EPYC).", "pydefect, finite-size charge corrections, 35 runs: 2 to 3 s each on 4 vCPUs, summing to 87 s.", "Its runs, timed or not, include those on the perfect crystal, and the semilocal search for the defect's structures."]}}